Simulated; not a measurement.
{"formula": "Sr2Bi2O5", "space_group": "Pnma", "property": "a calculation that gave no result", "of": {"calculation": "a search for hops corrected by DFT", "settings": {"ion": "O", "by": "vacancy", "directions": 1}}, "method": {"name": "a search for hops corrected by DFT, for the crystal as relaxed in r²SCAN", "program": "UPET 0.3.1, and the DFT code"}, "caution": "The crystal's structure or ground state is in some doubt; see the notes after the results.", "structure": {"cell": {"a": 14.385, "b": 6.185, "c": 7.671}, "sites": [["Sr", "4c", 0.0533, 0.25, 0.1233], ["Sr", "4c", 0.0661, 0.25, 0.6267], ["Bi", "4c", 0.3089, 0.25, 0.369], ["Bi", "4c", 0.3161, 0.25, 0.8836], ["O", "4c", 0.258, 0.25, 0.6282], ["O", "8d", 0.0864, 0.5102, 0.3674], ["O", "8d", 0.0929, 0.511, 0.882]], "relaxed_in": "r²SCAN", "starting_structure": "a calculated one from the Materials Project"}, "ground_state": {"method": "r²SCAN", "program": "dft", "energy_above_hull_meV_per_atom": 0, "magnetic_order": "none"}, "notes_on_the_results": {"notes": ["No barrier is given for O by vacancies, since DFT didn't settle the saddle in 10 steps from the learned potential's structure. The search ran in the learned potential PET-OMat, in a supercell of 72 atoms that repeats every 9.9 Å, with the crystal's lattice held. The vacancy is made by removing O²⁻, against a uniform background charge. As the potential relaxes it in this supercell, without DFT, the vacancy is lowest at O1. It is 0.35 eV higher at O2 and 0.46 eV higher at O3. In r²SCAN, O3 is the lowest, and O2 is 0.01 eV higher and O1 is 1.45 eV higher. As DFT relaxed O2, an atom moved 1.0 Å, so its energy may be another form's. As DFT relaxed O3, an atom moved 1.1 Å, so its energy may be another form's. Energies are counted from the vacancy's lowest form, and the potential's values, in the same supercell, are in brackets. Those come from structures that the potential relaxed and DFT didn't. The vacancy's hops calculated in r²SCAN are one from O3 to O2, of 3.72 Å along c, with its saddle at 0.99 eV (0.94); one from O2 to O2, of 2.97 Å along b, at 1.08 eV (1.10); one from O2 to O1, of 3.56 Å, at 1.14 eV (1.08); one from O3 to O1, of 3.47 Å, at 1.20 eV (1.12); one from O2 to O1, of 3.25 Å, at 1.41 eV (0.81). DFT's steps broke off before they had settled the saddle at 0.99 eV, so that energy is only the last step's, and is no result. The potential's own energies, on structures that it relaxed and DFT didn't, give 1.08 eV in this supercell. Taken as they stand, DFT's give a path in the bc plane at 1.45 eV. That figure comes from a run that broke down, so it is no result. Within one search, any second potential only recalculates the energies, with no atom moved, and its figures aren't given here.", "The remaining notes are on the crystal's structure and ground state.", "Learned potentials relaxed some other structures of this formula and put them higher, and DFT didn't calculate them, so one may still be lower.", "Without spin–orbit coupling, a wide gap in r²SCAN of an oxide of Bi is typically within about 10% of the measured edge of absorption."]}, "run_times": {"this_calculation": ["The learned potential PET-MAD, relaxations and nudged elastic bands for a vacancy's hops (71 atoms, at least 15 paths, minima and saddles relaxed again with 287 atoms): 75 min on 16 vCPUs (AMD EPYC).", "The learned potential PET-OMat, relaxations and nudged elastic bands for a vacancy's hops (71 atoms, at least 14 paths, minima and saddles relaxed again with 287 atoms): 32 min on 16 vCPUs (Intel Xeon).", "The learned potential PET-OMat, finite-difference Hessian to precondition DFT's steps, 8 runs (71 atoms): 46 to 60 s each on 4 vCPUs (AMD EPYC), summing to 7.2 min.", "r²SCAN single point, 56 runs (71 atoms, 1 k-point, charged cell): 22 to 65 s each on 4 vCPUs (AMD EPYC), summing to 34 min.", "Together these used 31 vCPU-hours."]}}